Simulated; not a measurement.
{"formula": "ZnAuTe2", "space_group": "I-42d", "property": "orbital make-up of the electronic states", "method": {"name": "r²SCAN+rVV10, with Löwdin's projections of the states", "program": "our DFT code", "known_error": "In our tests on 61 crystals, our DFT code and VASP agreed within 0.05 eV on a centre and 1 point on a share nine times in ten, but another choice of orbitals often changes a share by 10 to 60% of itself, and typically moves a centre by 0.1 eV, or by 0.3 for an early metal's d and 0.7 for a metal's p."}, "notes": ["Our DFT code projects the states on free atoms' orbitals, made orthogonal by Löwdin's method, and our own script averages over energy, so counts and shares are approximate.", "A shell's centre is the mean energy of the middle 80% of its filled states, over all its element's atoms, and its marks are the means around their 10% and 90% points. Its count includes its share of the bonds, so a formally empty shell has one too.", "In our tests against measurement (in arXiv:1505.05245 and arXiv:2007.11150), r²SCAN put the d states of Zn and Cd 1.6 to 3.2 eV too high.", "Energies are from the Fermi level, and states are counted down to −12 eV, or −17 for Zn 3d, Te 5s and Te 5p. A shell may have gaps between its marks, so its centre is a mean and needn't be a level. Weight in a distant band can pull a mark far out, and the centre too.", "Densities of states are of both spins, and are converged to about 5%, except beside narrow peaks and in dips. Those at the Fermi level are averaged over about 0.1 eV, so beside a steep edge they take in its tail.", "The rest of the states lies in shells that aren't named, such as most elements' outer s, or in no orbital, as between the atoms. Most metals' empty p shells aren't projected on, so their neighbours' counts and shares take in part of that weight.", "These states are calculated without spin–orbit coupling, which would split Au 5d and Te 5p."], "values": {"filled_shells": {"Zn 3d": {"electrons_per_atom": 10.0, "centre_eV": -7.11, "lower_mark_eV": -7.2, "upper_mark_eV": -7.0}, "Au 5d": {"electrons_per_atom": 9.7, "centre_eV": -4.1, "lower_mark_eV": -5.2, "upper_mark_eV": -1.8}, "Te 5s": {"electrons_per_atom": 1.9, "centre_eV": -11.48, "lower_mark_eV": -12.0, "upper_mark_eV": -7.1}, "Te 5p": {"electrons_per_atom": 4.7, "centre_eV": -2.85, "lower_mark_eV": -5.5, "upper_mark_eV": -0.6}}, "states_at_the_fermi_level_per_eV_per_atom": 0.66, "mean_states_per_eV_per_atom_in_ranges_from_the_fermi_level": {"−1.5 to 0 eV": 0.68, "−0.3 to 0 eV": 0.58, "0 to 0.3 eV": 0.51, "0 to 1.5 eV": 0.17}, "shares_at_the_fermi_level_percent": {"Te 5p": 73, "Au 5d": 19, "Zn 3d": 1, "Te 5s": 1, "the rest": 6}, "states_at_the_fermi_level_per_eV_per_atom_of_its_element": {"Zn 3d": 0.023, "Au 5d": 0.5, "Te 5s": 0.01, "Te 5p": 0.96}}, "structure": {"cell": {"a": 6.163, "c": 12.099}, "sites": [["Zn", "4a", 0, 0, 0], ["Au", "4b", 0, 0, 0.5], ["Te", "8d", 0.241, 0.25, 0.125]], "relaxed_in": "r²SCAN+rVV10", "starting_structure": "a calculated one from the Alexandria database"}, "ground_state": {"method": "r²SCAN+rVV10", "program": "our DFT code", "energy_above_hull_meV_per_atom": 132, "magnetic_order": "none"}, "notes_on_the_results": {"notes": ["Within 1.5 eV of the Fermi level the density of states, per eV and atom and averaged over about 0.1 eV, is highest (0.89) at −0.90 eV. It stays above half of that from −2.78 to +0.18 eV, which reaches beyond those 1.5 eV. Within 1.5 eV of the Fermi level it is lowest (0.000) at +1.35 eV."]}, "run_times": {"this_property": ["Our DFT code, r²SCAN+rVV10 single point with density of states (8 atoms, 7×7×7 k-mesh, 12×12×12 k-mesh for the density of states): 46 s on 16 vCPUs (Intel Xeon)."]}}